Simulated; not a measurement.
{"material": "amorphous In₂O₃", "defect": "interstitial F", "method": "These results are calculated by density functional theory, in the hybrid HSE06 unless a key names another functional. The film is modelled by 6 periodic cells, with no surface, which were chosen from 8 for a low energy and a wide gap. First the learned potential PET-MAD-S 1.6 quenched them from the melt at about 60 K/ps, with springs to keep hot anions from pairing. r²SCAN then aged each by keeping whichever of over 100 local disturbances lowered it, and r²SCAN+rVV10 relaxed it to zero stress. Plain r²SCAN then relaxed its atoms once more. Each site is a random hollow of a cell. The film only relaxes about the defect, and isn't melted or annealed with it, so an impurity that was there during growth may be bonded otherwise. The search can move the defect by a bond or more, and to another place at each charge. Our plane-wave PAW DFT code relaxed each charge at fixed volume and spin, first in r²SCAN (500 eV) from distorted starts and from the neighbouring charges' structures, and then in HSE06 (450 eV) from the best of those, at the k-point (¼, ¼, ¼), with Γ too for the band edges. Spin–orbit coupling and zero-point motion are left out. Charged cells have Kumagai and Oba's correction, and vertical levels that of Gake et al., both in our own code, with the film's dielectric constants from perturbation theory in r²SCAN, at Γ in one to three of its cells.", "known_error": "In our tests, mostly on vacancies, H and main-group guests in oxides and nitrides, a site's thermodynamic level in HSE06 moved by 0.05 eV in VASP at the same structures (root mean square), by 0.2 in a cell four times as large, and by 0.2 with 60% more starts, which moved a mean of six sites by 0.1. Most hardly moved, and a few by 1 eV or more. Those starts moved HSE06's vertical levels by 0.4 eV, and formation energies in both HSE06 and r²SCAN by 0.2, apart from two sites in Si₃N₄. Where we compared them, HSE06's gaps of such cells lay from about 1.5 eV under measured ones (SiO₂ and AlN) to about 1 over (Nb₂O₅), so whether a level near an edge is in a real film's gap isn't settled.", "check_against_measurements": "In HSE06, eleven vertical levels in amorphous oxides were 0.9 eV from measured absorption, photoemission and detrapping energies (root mean square), which misses our bar of 0.6, though an absorption also has the attraction that these leave out. The error in a change was 1.2 eV, against 2.1 for predicting none. HSE06's thermodynamic levels in two silicate glasses failed against redox potentials in melts: under 80% of pairs were in order, and changes were worse than predicting none. A melt compensates each charge and these cells don't, and the errors follow the defect's charge, by about 1 eV for each unit.", "definitions": "A level is the Fermi level at which two relaxed charges are equal in energy, whatever barrier lies between them. A vertical level keeps the atoms of its first charge, and has no attraction between electron and hole. Each method's edges are its own highest filled and lowest empty levels of the same cell with nothing added. They can be tail states, and they and the film's own traps can lie on the miscoordinated atoms that a fast quench leaves. U is the level at which a charge gains an electron less that at which it loses one. It is given only at sites where every carrier is on or beside the defect, so its mean needn't be the difference of the mean levels. A carrier counts as spread if under about half of it lies in a sphere of 15 atoms' volume. So small a cell can't hold a shallow, hydrogen-like state. A state with no unpaired electron is spin-restricted. Each method has its own state of each charge, which is the lowest that it found, except that one with a spread carrier has to be 0.7 eV lower to count, and one with a carrier trapped elsewhere 0.5 eV. Charges that weren't tried can be lower, as the film itself can trap further carriers. A bond is any contact within 0.45 Å of the covalent radii's sum that no third atom bridges at over 80°. Formation energies have the Fermi level at the method's own valence edge, and exchange atoms with F₂ molecules. They leave out what the glass itself gained, where undoing the defect shows a gain. An atom's spin or share is that in its Voronoi cell.", "charges_tried": ["0", "−1"], "site": "4 of 6", "place_angstrom": [6.31, 6.12, 7.82], "the_host_cells_atoms_by_number_of_bonds_in_r2scan": {"In": {"5": 16, "6": 25, "7": 1}, "O": {"3": 15, "4": 48}}, "structure_before_relaxing_made_from_the_r2scan_host": {"lattice_angstrom": [[11.065, -0.025, -0.082], [-0.024, 11.405, -0.085], [-0.082, -0.088, 11.053]], "positions_angstrom": {"In1": [8.84, 1.53, 5.08], "In2": [5.05, 3.74, 8.71], "In3": [10.46, 8.5, 9.75], "In4": [7.04, 4.01, 0.15], "In5": [0.55, 2.25, 2.66], "In6": [8.77, 4.31, 2.78], "In7": [9.03, 1.55, -0.04], "In8": [5.13, 9.48, 7.34], "In9": [0.95, 8.67, 1.76], "In10": [2.78, 7.56, 5.02], "In11": [10.3, 5.1, -0.12], "In12": [3.5, 0.3, 2.47], "In13": [4.04, 6.33, 2.35], "In14": [6.45, 11.08, 4.79], "In15": [0.79, 10.84, 4.86], "In16": [10.57, 0.5, 8.07], "In17": [8.68, 9.42, 6.64], "In18": [0.68, 5.56, 2.95], "In19": [6.05, 3.69, 5.42], "In20": [9.14, 5.66, 5.47], "In21": [1.12, 0.3, 11.08], "In22": [3.44, 1.23, 5.98], "In23": [7.94, 6.73, 8.48], "In24": [7.13, 9.77, 10.16], "In25": [9.36, 10.49, 2.14], "In26": [3.61, 3.4, 1.03], "In27": [8.83, 3.24, 8.22], "In28": [1.51, 9.59, 7.67], "In29": [0.26, 3.2, 5.63], "In30": [6.09, 9.17, 1.9], "In31": [4.16, 6.69, 7.74], "In32": [2.34, 1.89, 8.66], "In33": [6.37, 7.32, 4.93], "In34": [6.74, 1.19, 2.37], "In35": [3.03, 4.42, 5.59], "In36": [4.85, 0.81, 10.42], "In37": [8.91, 7.4, 1.44], "In38": [6.61, 1.07, 7.85], "In39": [2.28, 6.29, -0.33], "In40": [5.52, 6.6, 10.56], "In41": [0.46, 5.95, 7.73], "In42": [3.27, 9.35, 10.58], "O43": [2.46, 5.11, 1.43], "O44": [6.79, 9.26, 5.71], "O45": [5.92, 10.83, 8.83], "O46": [1.77, 0.32, 7.19], "O47": [2.2, 1.81, 1.49], "O48": [1.46, 8.16, 10.7], "O49": [3.85, 5.66, 9.51], "O50": [8.24, 0.14, 3.56], "O51": [5.25, 4.88, 1.05], "O52": [11.07, 9.81, 3.15], "O53": [3.38, 8.84, 8.47], "O54": [11.06, 6.64, 1.18], "O55": [1.44, 3.82, 3.94], "O56": [8.21, 5.45, 1.16], "O57": [10.47, 10.43, 6.42], "O58": [7.01, 3.02, 7.22], "O59": [8.24, 7.32, 6.39], "O60": [6.63, 5.13, 9.47], "O61": [3.58, 2.87, 10.08], "O62": [9.71, 6.15, 3.46], "O63": [7.8, 11.31, 0.62], "O64": [2.48, 11.9, 4.15], "O65": [3.86, 5.81, 4.33], "O66": [0.76, 5.15, 9.63], "O67": [1.99, 7.34, 3.07], "O68": [10.56, 0.79, 1.21], "O69": [7.02, 8.07, 0.27], "O70": [0.31, 10.41, 9.38], "O71": [11.19, 5.28, 5.73], "O72": [10.65, 3.9, 1.74], "O73": [10.04, 2.18, 6.87], "O74": [2.97, 0.06, 9.98], "O75": [0.15, 7.96, 7.95], "O76": [4.93, 11.21, 6.18], "O77": [8.68, 1.02, 8.98], "O78": [7.92, 2.69, 1.58], "O79": [5.33, 7.76, 3.17], "O80": [5.12, 10.16, 11.28], "O81": [4.01, 7.57, 0.57], "O82": [4.88, 1.68, 1.44], "O83": [0.49, 1.75, 9.63], "O84": [9.27, 5.19, 7.66], "O85": [5.41, 10.93, 2.96], "O86": [4.22, 2.85, 4.88], "O87": [8.98, 3.46, 10.27], "O88": [7.91, 0.17, 6.43], "O89": [4.85, 4.81, 6.9], "O90": [4.44, 1.85, 7.85], "O91": [9.27, 6.75, 10.09], "O92": [8.03, 8.84, 2.69], "O93": [10.06, 9.13, 0.68], "O94": [2.37, 6.24, 6.73], "O95": [9.25, 3.55, 4.64], "O96": [10.9, 1.33, 4.36], "O97": [4.63, 7.86, 6.05], "O98": [5.95, 7.7, 8.6], "O99": [6.3, 2.27, 9.95], "O100": [6.77, 1.96, 4.41], "O101": [7.1, 5.35, 4.65], "O102": [8.53, 9.07, 8.74], "O103": [2.01, 3.03, 6.82], "O104": [2.29, 10.34, 1.26], "O105": [1.96, 9.29, 5.66], "F106": [6.31, 6.12, 7.82]}}, "gap_in_hse06_ev": 2.11, "gap_in_r2scan_ev": 1.12, "levels": [{"charges": "0/−1", "above_valence_edge_in_hse06_ev": 1.27, "below_conduction_edge_in_hse06_ev": 0.84, "above_valence_edge_in_r2scan_ev": 0.63, "notes_on_hse06": ["Here a carrier lies mainly on the film's atoms beyond the defect's first neighbours at charge 0, in a trap that the film has anyway or that the defect made."]}], "gained_by_the_glass_itself_in_hse06_ev": 0.49, "gained_by_the_glass_itself_in_r2scan_ev": 0.68, "states_in_hse06": [{"charge": "0", "unpaired_electrons": 1, "carriers": "some trapped elsewhere in the film", "lowest_of_the_charges_tried_at_fermi_levels": "below 1.27 eV", "formation_energy_in_hse06_ev": -1.1, "formation_energy_in_r2scan_ev": -1.37, "bonds_of_the_added_F": "In at 2.16, In at 2.17 Å", "atoms_with_most_spin": [{"atom": "O71", "spin": 0.81, "from_the_added_atom_angstrom": 4.5, "bonds": "In at 2.24, In at 2.31, In at 2.36 Å"}, {"atom": "O62", "spin": 0.12, "from_the_added_atom_angstrom": 4.4, "bonds": "In at 2.11, In at 2.20, In at 2.27, In at 2.33 Å"}], "other_minima": [{"uncorrected_energy_over_this_in_hse06_ev": 0.25, "unpaired_electrons": 1}], "unpaired_electrons_tried_in_either_method": [1], "starts": {"HSE06": 3, "r²SCAN": 23}, "largest_force_ev_per_angstrom": 0.028, "relaxed_positions_of_atoms_that_moved_over_0.15_angstrom": {"In6": [8.59, 4.18, 2.85], "In10": [2.41, 7.43, 5.05], "In14": [6.73, 10.47, 4.6], "In16": [10.48, 0.36, 8.17], "In17": [8.83, 9.29, 6.69], "In22": [3.66, 1.05, 5.96], "In27": [8.98, 3.22, 8.03], "In29": [0.3, 3.13, 5.77], "In33": [5.89, 7.1, 4.88], "In35": [3.14, 4.26, 5.5], "In37": [8.83, 7.41, 1.74], "In38": [6.67, 0.86, 7.64], "In41": [0.53, 5.96, 7.94], "O44": [6.86, 8.79, 5.8], "O46": [2.02, 0.24, 7.17], "O50": [8.16, 0.3, 3.56], "O55": [1.42, 3.87, 4.1], "O57": [10.63, 10.32, 6.54], "O58": [7.39, 2.54, 6.7], "O59": [8.95, 7.25, 6.78], "O62": [9.48, 6.19, 3.45], "O66": [0.79, 5.09, 9.82], "O71": [11.42, 6.34, 4.98], "O73": [10.09, 1.9, 6.83], "O75": [0.47, 7.94, 8.17], "O76": [5.24, 11.08, 6.06], "O78": [7.94, 2.65, 1.34], "O84": [10.39, 4.57, 7.01], "O86": [4.44, 2.72, 4.9], "O87": [9.0, 3.5, 10.07], "O88": [8.02, -0.15, 6.25], "O90": [4.59, 1.76, 7.82], "O91": [9.44, 6.57, 9.75], "O92": [7.88, 9.06, 2.78], "O93": [9.92, 9.04, 0.75], "O94": [2.26, 5.98, 6.69], "O95": [9.52, 3.67, 4.68], "O97": [4.34, 7.86, 6.08], "O100": [7.17, 2.77, 3.84], "O101": [7.11, 5.48, 4.79], "F106": [7.85, 4.95, 7.37]}}, {"charge": "−1", "unpaired_electrons": 0, "lowest_of_the_charges_tried_at_fermi_levels": "above 1.27 eV", "formation_energy_in_hse06_ev": 0.17, "formation_energy_in_r2scan_ev": -0.74, "correction_included_in_hse06_ev": 0.03, "bonds_of_the_added_F": "In at 2.14, In at 2.14 Å", "other_minima": [{"uncorrected_energy_over_this_in_hse06_ev": 0.31, "unpaired_electrons": 0}], "unpaired_electrons_tried_in_either_method": [0], "starts": {"HSE06": 2, "r²SCAN": 14}, "largest_force_ev_per_angstrom": 0.042, "relaxed_positions_of_atoms_that_moved_over_0.15_angstrom": {"In6": [8.54, 4.22, 2.83], "In10": [2.24, 7.34, 5.12], "In13": [3.88, 6.39, 2.38], "In14": [6.77, 10.46, 4.56], "In16": [10.49, 0.37, 8.15], "In17": [8.82, 9.3, 6.69], "In18": [0.49, 5.62, 3.08], "In19": [6.2, 3.76, 5.45], "In20": [9.32, 5.8, 5.41], "In22": [3.67, 1.06, 5.94], "In25": [9.31, 10.62, 2.07], "In27": [9.01, 3.23, 8.01], "In30": [5.95, 9.22, 1.8], "In33": [5.85, 7.1, 4.9], "In34": [6.68, 1.34, 2.36], "In35": [3.15, 4.27, 5.5], "In37": [8.77, 7.42, 1.68], "In38": [6.68, 0.86, 7.61], "In41": [0.58, 5.95, 7.88], "O44": [6.85, 8.8, 5.8], "O46": [2.03, 0.23, 7.15], "O48": [1.41, 8.19, 10.84], "O50": [8.16, 0.35, 3.53], "O54": [10.96, 6.67, 1.29], "O57": [10.63, 10.32, 6.54], "O58": [7.42, 2.53, 6.67], "O59": [8.94, 7.26, 6.79], "O60": [6.47, 5.19, 9.52], "O62": [9.27, 6.2, 3.35], "O66": [0.75, 5.13, 9.8], "O71": [11.43, 6.26, 4.98], "O73": [10.12, 1.91, 6.8], "O75": [0.47, 7.93, 8.16], "O76": [5.27, 11.1, 6.03], "O78": [7.93, 2.64, 1.32], "O84": [10.39, 4.56, 7.02], "O86": [4.46, 2.73, 4.91], "O87": [9.01, 3.49, 10.05], "O88": [8.04, -0.15, 6.21], "O90": [4.59, 1.75, 7.81], "O91": [9.39, 6.62, 9.81], "O92": [7.85, 9.12, 2.78], "O93": [9.9, 9.05, 0.74], "O94": [2.36, 5.95, 6.8], "O95": [9.53, 3.7, 4.65], "O97": [4.33, 7.87, 6.09], "O100": [7.16, 2.82, 3.81], "O101": [7.11, 5.52, 4.87], "F106": [7.85, 4.93, 7.42]}}]}